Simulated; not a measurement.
{"material": "amorphous SiO₂/largely crystalline HfO₂ with an oxide layer of 50% Ge and 50% Ti", "family": "dipole layers between amorphous silica and largely crystalline hafnia", "design": {"dopant": "Ge", "codopant": "Ti", "share": 50}, "added_cations_1e14_per_cm2": {"Ge": 3.63, "Ti": 3.63}, "method": "Learned potentials made this structure. NEP89 quenched the two films, and PET-MAD relaxed them, and then, with every mass set to 25 u, melted the middle of the stack at 5000 K, held it at 3200 K for 4.5 ps, cooled it to 1400 K in 9 ps and then to 100 K, and relaxed it. r²SCAN at 500 eV (PAW, Γ point, dipole correction) then relaxed it for up to 12 steps, towards 0.12 eV/Å. Atoms tagged 0 stayed where the potentials put them, and those tagged 2 moved as one body. The undoped stacks' and crystalline oxides' values were calculated beforehand in the DFT code, with the same PAW files. A threshold shift is the vacuum step of a blank, which is the same stack with a layer of HfO₂, less this stack's.", "check_against_measurements": "This method missed its check: for six elements, differences between mean shifts were 0.32 V off, where 0.25 was allowed and predicting no change gives 0.44. That supports a large change's direction, and not its size. The other quantities are unchecked. No measured shift was compared for Ge. Measured with Ti alone, in other stacks: about +0.25 V for 1 nm of its oxide (Maeng et al., Applied Physics Letters 96, 082905, 2010).", "limits": "There is no silicon channel, gate metal or fixed charge, and the layer was put at the interface by hand. The potentials have no explicit long-range electrostatics. PET-MAD's energies favour large dipoles more than r²SCAN's do, so it probably exaggerates differences between layers. The slab's free faces can set its gap. The melt's height is fixed by an assumed volume for each oxide, which the added thickness mostly repeats.", "note": "This is one small glass. Its step scatters from glass to glass by 0.6 to 1.2 V, depending on the layer, so only the mean of many is a prediction. A state's shares are as the DFT code divides it among the atoms, and another division would give other shares.", "zero_of_the_shifts": "The blank only adds HfO₂ to HfO₂, which should shift nothing, yet its vacuum step lies 0.26 ± 0.05 V from that of the stack with no layer, for an unknown cause. So the zero of these shifts is unsure by about that much, and those from the blank were mostly more negative than the measured ones. This layer's mean shift is negative from the blank and positive from the stack with no layer, so the calculation doesn't show which way it moves a threshold.", "threshold_shift_of_all_cells_V": {"mean": -0.12, "standard_error": 0.07, "cells": 124, "mean_from_the_stack_with_no_layer": 0.134}, "r2SCAN": {"vacuum_step_hafnia_less_silica_eV": -0.749, "slab_gap_eV": 3.135, "highest_filled_state_shares": {"Si": 0.0, "O": 0.95, "Hf": 0.05, "Ge": 0.0, "Ti": 0.0}, "lowest_empty_state_shares": {"Si": 0.01, "O": 0.19, "Hf": 0.02, "Ge": 0.01, "Ti": 0.78}, "threshold_shift_V": -1.116, "largest_force_left_eV_per_angstrom": 0.097, "dopants": {"Ge": {"effective_coordination_number": 4.15, "oxygen_bond_angstrom": 1.764, "share_of_its_oxygens_on_Si": 0.59, "share_of_its_oxygens_on_Hf": 0.35}, "Ti": {"effective_coordination_number": 4.29, "oxygen_bond_angstrom": 1.879, "share_of_its_oxygens_on_Si": 0.33, "share_of_its_oxygens_on_Hf": 0.47}}, "Si_O_Si_bridges": 38, "oxygens_on_one_Si": 20, "O_O_bonds": 0}, "structure_from_the_learned_potentials": {"cell_angstrom": [10.5, 10.5, 29.0], "elements": "Si O O O O Si O Si O O O O O O O O Si O O O O Si Si O Si Si Si Si O O O O O O O O O Si O O O Si Si O O O Si O Si Si Si Si O O Si O O O O O O O Si Si O O Si Si O Si O O O O O O O Hf O O O O O O Hf Hf Hf Hf Hf Hf Hf O O Hf Hf Hf Hf Hf Hf Hf Hf Hf Hf O O O O O Hf O O O Hf O O Hf O O O O O O O O O O O O O Hf O O Hf O O O O O Hf O O O O O O Ge Ti O O O Ge O O O O O Ti O Ge Ti O O Ti O Ge O O O", "tags": "000001100110010111111111100010001000000110111110011101001001010011111110221112121112121112222121111112212212211121221112221222122211222211122112111111111111111111111111", "positions_angstrom": [[9.438, 1.567, 7.327], [3.667, 6.087, 7.487], [10.252, 8.343, 5.707], [7.912, 2.169, 7.48], [0.241, 3.894, 8.608], [9.43, 0.349, 12.621], [7.502, 8.372, 17.897], [0.986, 3.529, 7.235], [6.335, 0.138, 7.242], [7.375, 10.113, 15.551], [6.119, 1.936, 9.146], [3.45, 8.221, 9.01], [4.907, 9.695, 5.35], [9.79, 0.306, 11.034], [9.073, 8.654, 8.206], [3.694, 1.748, 10.09], [2.207, 5.498, 11.314], [9.57, 3.889, 13.781], [0.909, 8.112, 12.993], [5.835, 1.037, 11.52], [10.015, 8.125, 10.663], [6.162, 6.914, 10.849], [9.962, 8.04, 12.276], [2.712, 3.988, 11.056], [10.385, 5.102, 9.608], [6.342, 1.71, 7.597], [2.511, 9.424, 8.42], [1.383, 8.343, 5.91], [9.132, 9.275, 12.946], [2.467, 2.821, 7.358], [5.47, 8.047, 7.29], [5.261, 2.635, 6.781], [5.482, 8.108, 11.722], [9.355, 0.16, 6.547], [1.267, 4.969, 6.561], [10.402, 2.577, 6.471], [9.43, 6.233, 8.947], [3.481, 10.419, 5.762], [10.253, 1.352, 8.721], [1.627, 10.188, 9.557], [5.346, 6.497, 9.495], [2.72, 5.62, 6.24], [6.951, 6.835, 17.6], [9.703, 4.485, 10.97], [5.291, 3.556, 11.04], [3.642, 7.288, 14.105], [2.686, 2.382, 11.192], [7.583, 8.795, 5.962], [6.082, 9.27, 6.426], [5.236, 2.074, 10.426], [5.795, 10.464, 15.677], [8.975, 7.675, 9.494], [2.229, 6.995, 5.476], [8.107, 1.152, 13.108], [9.071, 9.065, 6.618], [2.196, 9.582, 5.192], [2.803, 0.353, 14.826], [1.453, 8.596, 7.516], [3.56, 4.339, 5.574], [7.557, 7.515, 10.267], [3.37, 10.364, 7.402], [3.222, 6.722, 11.47], [4.518, 7.212, 8.299], [3.714, 2.834, 6.261], [6.357, 3.305, 13.358], [0.101, 1.133, 13.413], [3.604, 0.449, 13.47], [5.443, 4.355, 12.449], [3.429, 5.536, 15.84], [0.473, 0.755, 10.014], [1.203, 1.926, 10.851], [3.457, 1.497, 5.331], [0.386, 9.935, 21.782], [3.89, 2.161, 21.99], [0.148, 1.484, 19.192], [5.531, 1.242, 16.61], [4.082, 4.622, 13.28], [7.389, 0.689, 23.371], [5.698, 3.796, 20.102], [7.384, 9.935, 21.784], [2.153, 0.595, 20.195], [1.311, 5.34, 12.71], [1.883, 3.471, 20.016], [5.636, 7.096, 23.802], [7.654, 4.736, 19.689], [3.888, 0.687, 23.369], [9.275, 2.377, 18.051], [5.522, 2.479, 18.222], [2.163, 7.714, 18.421], [2.137, 8.526, 22.266], [9.138, 3.279, 22.286], [9.135, 4.653, 23.755], [2.138, 1.839, 23.806], [8.96, 9.535, 16.597], [5.637, 8.526, 22.266], [0.359, 10.062, 19.751], [0.749, 7.912, 14.971], [2.044, 10.332, 16.589], [7.311, 9.686, 19.578], [4.268, 5.303, 19.329], [4.102, 10.361, 19.743], [7.386, 5.946, 23.381], [3.886, 5.946, 23.38], [5.564, 8.815, 20.126], [9.136, 7.095, 23.801], [5.636, 9.9, 23.733], [6.235, 6.17, 18.95], [2.135, 4.653, 23.755], [5.638, 3.278, 22.287], [3.974, 6.968, 17.939], [0.222, 9.844, 15.538], [1.952, 8.633, 20.17], [0.386, 5.945, 23.379], [9.156, 5.981, 20.02], [3.885, 4.686, 21.801], [0.388, 0.689, 23.369], [3.844, 1.789, 19.067], [9.672, 2.078, 16.093], [0.733, 5.885, 15.326], [0.386, 4.687, 21.8], [5.637, 4.654, 23.755], [7.387, 4.688, 21.8], [3.28, 9.636, 18.089], [0.387, 2.164, 21.991], [9.14, 9.898, 23.734], [2.136, 7.095, 23.8], [1.697, 3.345, 14.753], [3.887, 7.409, 21.984], [0.386, 7.409, 21.983], [9.137, 8.525, 22.266], [9.145, 9.025, 20.186], [9.206, 3.418, 20.092], [2.139, 3.278, 22.286], [9.138, 1.838, 23.808], [7.387, 7.409, 21.983], [7.389, 2.164, 21.992], [10.327, 4.193, 17.808], [7.446, 3.214, 18.174], [0.377, 5.054, 19.688], [5.64, 1.838, 23.808], [2.138, 9.9, 23.735], [9.276, 6.626, 12.779], [8.56, 0.305, 18.163], [3.882, 9.934, 21.781], [6.26, 5.676, 11.926], [6.474, 1.604, 13.021], [2.596, 4.933, 14.468], [1.88, 1.626, 17.363], [6.005, 6.804, 16.29], [2.286, 8.141, 16.238], [2.021, 1.992, 19.094], [0.424, 6.628, 18.099], [4.356, 4.079, 17.886], [5.304, 0.62, 14.054], [8.183, 5.784, 17.399], [1.237, 5.868, 10.08], [0.067, 2.543, 14.595], [3.238, 1.794, 12.628], [10.013, 5.047, 12.602], [10.006, 5.838, 16.812], [9.484, 7.63, 15.986], [6.025, 0.739, 19.388], [4.263, 7.306, 16.031], [0.611, 9.318, 17.926], [3.932, 7.949, 12.533], [3.482, 9.657, 12.517], [4.861, 9.176, 15.821], [2.308, 5.972, 19.608]]}, "structure_after_r2SCAN": {"cell_angstrom": [10.5, 10.5, 29.0], "elements": "Si O O O O Si O Si O O O O O O O O Si O O O O Si Si O Si Si Si Si O O O O O O O O O Si O O O Si Si O O O Si O Si Si Si Si O O Si O O O O O O O Si Si O O Si Si O Si O O O O O O O Hf O O O O O O Hf Hf Hf Hf Hf Hf Hf O O Hf Hf Hf Hf Hf Hf Hf Hf Hf Hf O O O O O Hf O O O Hf O O Hf O O O O O O O O O O O O O Hf O O Hf O O O O O Hf O O O O O O Ge Ti O O O Ge O O O O O Ti O Ge Ti O O Ti O Ge O O O", "tags": "000001100110010111111111100010001000000110111110011101001001010011111110221112121112121112222121111112212212211121221112221222122211222211122112111111111111111111111111", "positions_angstrom": [[9.438, 1.567, 7.327], [3.667, 6.087, 7.487], [10.252, 8.343, 5.707], [7.912, 2.169, 7.48], [0.241, 3.894, 8.608], [9.582, 0.428, 12.648], [7.892, 8.469, 17.9], [0.986, 3.529, 7.235], [6.335, 0.138, 7.242], [7.699, 10.165, 15.534], [6.166, 1.927, 9.143], [3.45, 8.221, 9.01], [4.907, 9.695, 5.35], [9.883, 0.358, 11.053], [9.073, 8.654, 8.206], [3.781, 1.739, 10.1], [2.26, 5.515, 11.259], [9.773, 3.968, 13.841], [1.03, 8.22, 12.919], [5.978, 1.068, 11.52], [10.028, 8.142, 10.679], [6.21, 6.939, 10.838], [10.045, 8.114, 12.304], [2.806, 4.012, 11.038], [10.402, 5.112, 9.608], [6.342, 1.71, 7.597], [2.511, 9.424, 8.42], [1.383, 8.343, 5.91], [9.244, 9.365, 12.986], [2.467, 2.821, 7.358], [5.47, 8.047, 7.29], [5.261, 2.635, 6.781], [5.499, 8.036, 11.808], [9.355, 0.16, 6.547], [1.267, 4.969, 6.561], [10.402, 2.577, 6.471], [9.43, 6.233, 8.947], [3.481, 10.419, 5.762], [10.253, 1.352, 8.721], [1.658, 10.209, 9.551], [5.365, 6.524, 9.496], [2.72, 5.62, 6.24], [7.328, 6.937, 17.604], [9.755, 4.536, 11.003], [5.374, 3.565, 11.025], [3.392, 7.373, 14.069], [2.784, 2.406, 11.191], [7.583, 8.795, 5.962], [6.082, 9.27, 6.426], [5.317, 2.077, 10.439], [6.107, 10.49, 15.642], [8.998, 7.688, 9.504], [2.229, 6.995, 5.476], [8.288, 1.298, 13.092], [9.071, 9.065, 6.618], [2.196, 9.582, 5.192], [3.068, 0.422, 14.838], [1.453, 8.596, 7.516], [3.56, 4.339, 5.574], [7.56, 7.607, 10.241], [3.37, 10.364, 7.402], [3.24, 6.773, 11.372], [4.518, 7.212, 8.299], [3.714, 2.834, 6.261], [6.461, 3.369, 13.344], [0.284, 1.198, 13.409], [3.816, 0.505, 13.459], [5.588, 4.408, 12.397], [3.853, 5.604, 15.781], [0.53, 0.802, 10.006], [1.3, 1.967, 10.819], [3.457, 1.497, 5.331], [0.79, 10.08, 21.798], [4.295, 2.306, 22.006], [0.546, 1.619, 19.204], [5.855, 1.264, 16.595], [4.246, 4.802, 13.191], [7.794, 0.834, 23.387], [6.093, 3.908, 20.122], [7.789, 10.08, 21.8], [2.558, 0.732, 20.215], [1.4, 5.395, 12.665], [2.3, 3.606, 20.02], [6.041, 7.241, 23.818], [8.038, 4.844, 19.708], [4.293, 0.832, 23.386], [9.667, 2.494, 18.059], [5.92, 2.558, 18.186], [2.53, 7.829, 18.462], [2.542, 8.671, 22.283], [9.542, 3.424, 22.302], [9.54, 4.798, 23.772], [2.543, 1.984, 23.822], [9.337, 9.624, 16.57], [6.042, 8.671, 22.282], [0.761, 10.202, 19.776], [1.224, 8.02, 14.913], [2.408, 10.435, 16.644], [7.713, 9.805, 19.575], [4.664, 5.362, 19.367], [4.504, 10.493, 19.764], [7.791, 6.09, 23.397], [4.291, 6.091, 23.396], [5.971, 8.95, 20.136], [9.541, 7.24, 23.818], [6.04, 10.045, 23.75], [6.616, 6.273, 18.956], [2.54, 4.798, 23.771], [6.043, 3.423, 22.303], [4.352, 7.066, 17.951], [0.607, 9.914, 15.535], [2.34, 8.773, 20.19], [0.791, 6.09, 23.396], [9.542, 6.091, 20.018], [4.29, 4.831, 21.817], [0.793, 0.834, 23.386], [4.255, 1.915, 19.085], [10.038, 2.158, 16.1], [1.136, 5.998, 15.316], [0.791, 4.832, 21.816], [6.041, 4.799, 23.771], [7.792, 4.833, 21.816], [3.677, 9.747, 18.119], [0.792, 2.309, 22.007], [9.545, 10.043, 23.751], [2.54, 7.24, 23.816], [1.964, 3.481, 14.689], [4.292, 7.554, 22.001], [0.791, 7.554, 21.999], [9.542, 8.67, 22.283], [9.544, 9.176, 20.2], [9.597, 3.542, 20.098], [2.544, 3.423, 22.302], [9.543, 1.983, 23.824], [7.791, 7.554, 22.0], [7.794, 2.308, 22.008], [10.704, 4.31, 17.806], [7.832, 3.32, 18.174], [0.764, 5.172, 19.694], [6.045, 1.983, 23.825], [2.543, 10.046, 23.751], [9.384, 6.698, 12.828], [8.954, 0.408, 18.134], [4.287, 10.079, 21.798], [6.459, 5.664, 11.829], [6.64, 1.679, 12.996], [2.837, 5.11, 14.464], [2.281, 1.746, 17.374], [6.355, 6.897, 16.317], [2.667, 8.228, 16.327], [2.429, 2.12, 19.104], [0.805, 6.733, 18.121], [4.763, 4.181, 17.895], [5.527, 0.668, 14.038], [8.575, 5.907, 17.397], [1.287, 5.851, 10.018], [0.352, 2.636, 14.575], [3.387, 1.845, 12.625], [10.116, 5.124, 12.621], [10.387, 5.975, 16.806], [9.926, 7.723, 15.977], [6.434, 0.867, 19.381], [4.58, 7.345, 16.121], [0.994, 9.435, 17.952], [3.883, 7.97, 12.492], [3.619, 9.719, 12.51], [5.164, 9.203, 15.737], [2.709, 6.092, 19.62]]}, "run_times": ["melt and quench of 2 cells with the learned potential PET-MAD, 64 runs (168 atoms): 2,103 to 5,665 s each on 4 vCPUs (AMD EPYC, Intel Xeon).", "r²SCAN relaxation, 126 runs (168 atoms): 106 to 608 s each on 16 vCPUs (AMD EPYC, Intel Xeon).", "HSE06 single point, 4 runs (168 atoms): 455 to 755 s each on 16 vCPUs (AMD EPYC)."]}